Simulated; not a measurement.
{"formula": "NiAl5", "space_group": "P4/mmm", "property": "optical response and colour of a metal", "method": {"name": "r²SCAN", "program": "dft", "known_error": "In our tests on 21 metals, its reflectance near 633 nm missed the measured one by 4 percentage points in the median, but by 19 to 28 in copper, TiN and AuAl₂, and in an earlier test by 38 in VN."}, "notes": ["The spectrum is that of independent particles, without local fields or spin–orbit coupling. The free electrons' damping isn't calculated, but taken as 0.1 eV. The transitions between bands are smeared by 0.1 eV, and their lifetimes, which would smooth peaks and dips, are left out.", "A reflectance is a flat surface's at normal incidence, and the colour is that of its mirror reflection in daylight. They and ε are means over polarisations. The film is free-standing and has that mean ε, and the sunlight is AM1.5G. The sphere is far smaller than the wavelength, and a value for a range is a mean over photon energy. The dip is the lowest clear local minimum from 390 to 750 nm, and its place is only rough.", "The lowest plasmon is taken as the first energy at which ε₁ rises through zero with an ε₂ under 2, or under 5 if that zero is sharp. The strongest peak of energy loss can lie far higher. Over 8 eV ε₁ often grazes zero, so the plasmon can be many eV wide, and another zero could have counted. Its energy hasn't been tested against measurement."], "structure": {"cell": {"a": 2.787, "c": 11.246}, "sites": [["Ni", "1a", 0, 0, 0], ["Al", "1d", 0.5, 0.5, 0.5], ["Al", "2g", 0, 0, 0.3175], ["Al", "2h", 0.5, 0.5, 0.1343]], "relaxed_in": "r²SCAN", "starting_structure": "a calculated one from the Alexandria database"}, "values": {"unscreened_plasma_energy_of_free_electrons_eV": 7.5, "least_unscreened_plasma_energy_over_polarisations_eV": 5.85, "polarisation_of_plasmon_and_onset": "across c", "lowest_plasmon_eV": 16.88, "interband_onset_eV": null, "reflectance_percent": {"450 nm": 82, "550 nm": 82, "633 nm": 79, "650 nm": 79}, "permittivity_at_633_nm": {"ε1": -34, "ε2": 42}, "dip_in_reflectance": {"wavelength_nm": 700, "reflectance_percent": 78}, "interband_ε2": {"0.5 eV": 131, "0.75 eV": 134, "1 eV": 83, "1.25 eV": 64, "1.5 eV": 50, "2 eV": 40, "3 eV": 13, "5 eV": 4.3}, "plasmonic_quality_−ε1/ε2_at_633_nm": 0.81, "colour_CIELAB": {"L*": 92, "a*": -2, "b*": 0, "C*": 2}, "sunlight_absorbed_by_an_opaque_piece_percent": 18, "daylight_through_a_10_nm_film_percent": 8, "width_of_hyperbolic_range_eV": 0.0, "absorption_of_a_small_sphere_in_water_um2_per_um3": {"400 to 700 nm": 5.5, "700 to 1350 nm": 1.7}, "mean_interband_ε2_from_800_to_2500_nm": 90}, "ground_state": {"method": "r²SCAN", "program": "dft", "energy_above_hull_meV_per_atom": 65, "magnetic_order": "none"}, "notes_on_the_results": {"notes": ["The free electrons' plasma energy is 7.50 eV (8.2 across c and 5.9 along c). The plasmon is given for light polarised across c, where the crystal conducts best. With the transitions between bands, the lowest plasmon lies at 16.88 eV, where that polarisation's ε₁ rises through zero and ε₂, with the free electrons' part, is 0.19.", "For light polarised across c, the ε₂ of the transitions between bands is already over 1 at 0.3 eV, the lowest energy that is looked at, so no onset is given. A clear window, in which it stays under 1 just above the plasmon, is looked for only where the plasmon lies under 5 eV.", "The absorption of a small sphere of it in water has no strong, clear peak between 0.5 and 5 eV, but rises to 56 μm² per μm³ by 5 eV. The sphere's plasmon needs ε₁ near −3.5 and a small ε₂.", "From 0.51 eV to 0.73 eV, ε₁ is negative for one polarisation and positive for another. But to count as hyperbolic it has to be larger in size than ε₂ in both, and no such range is 0.05 eV wide. Within that stretch it comes nearest at 0.60 eV, where ε is −160 + 145i across c and 29 + 169i along c.", "The remaining notes are on the crystal's structure and ground state.", "Another structure of this formula, one built by analogy with a form of NiGa₅, in space group I4/mcm, lies 39 meV per atom below the crystal."]}, "run_times": {"this_property": ["r²SCAN single point with independent-particle optics (6 atoms, 676 k-points, 338-point k-mesh for the optics, 52 bands, k·p interpolation between the k-points): 79 s on 4 vCPUs (Intel Xeon)."]}}